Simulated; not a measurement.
{"formula": "Cr2VTe4", "space_group": "C2/m", "property": "Bader charges", "method": {"name": "r²SCAN, with Bader's analysis of the density", "program": "our DFT code", "known_error": "In our tests on over 100 crystals, our DFT code's and VASP's mean charges of an element differed by 0.01 e in the median, and by about 0.3 e at most, in perchlorates, where our DFT code's match a calculation with all the electrons."}, "notes": ["Sites are numbered by element in the order of the structure's list, and are given only where an element's atoms differ by 0.05 e or more.", "A Bader charge is not an oxidation state: in a salt it's usually smaller, and in an alloy it also counts how the atoms share the space.", "Our own script averages the atoms' charges, and gives any maximum of the density on a bond between two like atoms of a non-metal or metalloid to those atoms.", "Electrons between the atoms, as in an electride, count as an atom's unless the density has a maximum there.", "The values leave out spin–orbit coupling.", "The remaining notes are on the crystal's structure and ground state.", "r²SCAN can give a metal moments that are too large, or that the real one lacks, and can choose the wrong order."], "values": {"mean_charges_e": {"Cr": 1.0, "V": 1.1, "Te": -0.77}, "charges_of_unlike_sites_e": {"Te1": -0.71, "Te2": -0.84}, "mean_basin_volumes_Å3": {"Cr": 12.6, "V": 12.7, "Te": 34.4}}, "structure": {"cell": {"a": 14.278, "b": 4.003, "c": 6.978, "beta": 118.42}, "sites": [["Cr", "4i", 0.2601, 0, 0.2751], ["V", "2a", 0, 0, 0], ["Te", "4i", 0.1244, 0, 0.4524], ["Te", "4i", 0.3679, 0, 0.0285]], "relaxed_in": "r²SCAN", "starting_structure": "a calculated one from the Materials Project"}, "ground_state": {"method": "r²SCAN", "program": "our DFT code", "energy_above_hull_meV_per_atom": 0, "magnetic_order": "ferromagnetic"}, "notes_on_the_results": {"notes": ["The remaining notes are on the crystal's structure and ground state.", "An estimate puts this formula's other structure higher. It rests on a stored DFT result in our DFT code's r²SCAN+rVV10, shifted by a fit to the scale of our DFT code's r²SCAN. Only the shift depends on a structure that a learned potential relaxed."]}, "run_times": {"this_property": ["Our DFT code, r²SCAN single point with Bader charges (7 atoms, 576 k-points, spin-polarised): 60 s on 16 vCPUs (Intel Xeon)."]}}